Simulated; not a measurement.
{"formula": "CaGaTaO5", "space_group": "C2/c", "property": "refractive index and optical absorption", "method": {"name": "r²SCAN by independent particles, moved to HSE06's gap, without excitons, local fields, phonons or spin–orbit coupling", "program": "dft", "known_error": "In our tests on 54 crystals with direct gaps over 1.2 eV, it missed the refractive index measured below the gap by 3% on average, while Abbe numbers were about a quarter too high, and absorption near the edge was often only half the measured."}, "notes": ["The onsets share the error of HSE06's gap. In our tests on 35 oxides of early transition metals to which it gave over 4 eV, HSE06's gap was always wider than the measured one, mostly an edge of absorption, by 1.0 eV on average.", "The remaining notes are on the crystal's structure and ground state.", "In a wide-gap oxide of Ti, V, Nb, Ta, Mo or W, the gap in r²SCAN is typically 0 to 15% below the measured edge of absorption, by our tests."], "values": {"refractive_index_at_long_wavelengths": 1.92, "electronic_permittivity": 3.67, "refractive_index_at_589_nm": 1.95, "refractive_index_at_589_nm_by_polarisation": {"along b": 1.94, "at 42° from a": 1.95, "at 18° from c": 1.96}, "birefringence_at_long_wavelengths": 0.009, "birefringence_at_589_nm": 0.014, "abbe_number": 37, "onset_of_direct_absorption_at_1_per_μm_eV": 5.65, "onset_above_band_gap_eV": 0.34, "onset_of_direct_absorption_at_10_per_μm_eV": 6.12, "direct_absorption_at_589_nm_per_μm": 0, "efficiency_of_an_ideal_solar_cell_0.5_μm_thick_by_direct_absorption_percent": 0.0}, "structure": {"cell": {"a": 6.757, "b": 9.067, "c": 7.418, "beta": 114.16}, "sites": [["Ca", "4e", 0, 0.3301, 0.25], ["Ga", "4e", 0, 0.6839, 0.25], ["Ta", "4a", 0, 0, 0], ["O", "4e", 0, 0.0715, 0.25], ["O", "8f", 0.1056, 0.2021, 0.6054], ["O", "8f", 0.1934, 0.4467, 0.9189]], "relaxed_in": "r²SCAN", "starting_structure": "a calculated one from the Alexandria database"}, "ground_state": {"method": "r²SCAN", "program": "dft", "energy_above_hull_meV_per_atom": 6, "magnetic_order": "none"}, "notes_on_the_results": {"notes": ["Every transition is moved up by 1.09 eV, which makes the least direct gap 5.35 eV, as in HSE06. The band gap in HSE06 is 5.31 eV, and without phonons nothing is absorbed between the two.", "The transition across r²SCAN's least direct gap, at Γ, is forbidden or nearly so: its Kane energy 2|p|²/m is under 0.01 eV. The first transition at that point whose mean Kane energy is 1 eV or more lies 0.79 eV higher.", "Some polarisation reaches 1 per μm at 5.57 eV, and at 5.79 eV all of them do, a spread of 0.22 eV. The first polarisation lies nearly perpendicular to the ab plane and the last along b, 90° apart.", "Up to 12 eV, the mean ε₂, smoothed, has a peak of 6.8 at 6.7 eV."]}, "run_times": {"this_property": ["HSE06 single point with band energies (16 atoms, 30 k-points, bands at 5 k-points): 21 s on 16 vCPUs (AMD EPYC).", "r²SCAN single point with independent-particle optics, 2 runs (16 atoms, 84 k-points): 37 s (1 k-point for the optics, 48 empty bands) and 6.3 min (66 empty bands) on 4 vCPUs.", "Together these used 33 vCPU-minutes."]}}